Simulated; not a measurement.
{"formula": "Ta2N", "space_group": "P-31m", "property": "dilute substitutional solute", "of": {"solute": "Sn"}, "method": {"name": "r²SCAN supercell, relaxed in a fixed cell and corrected for its strain", "program": "dft", "known_error": "In pure non-magnetic metals, plain r²SCAN missed 22 measured heats of solution by 0.13 eV on average and up to 0.5, 32 changes of volume by 0.6 Å³ and up to 3.8, with transition metals' the worst, and 18 bindings with a vacancy by 0.07 eV and up to 0.2, and all three heats at saturation were 0.3 to 0.7 eV too high; no compound was checked."}, "notes": ["One atom of Sn took the place of one of Ta or N in a supercell of 72 atoms that repeats every 9.9 Å, and the atoms were relaxed in the fixed cell. Each of three unlike sites was calculated.", "No site between the atoms was calculated. Each relaxation kept its starting symmetry, so a lower form with less would have been missed. Zero-point motion and the entropy of vibrations are left out.", "An element's sites are numbered in the order in which the structure lists them.", "The values leave out spin–orbit coupling."], "values": {"replaces": "Ta", "heat_of_solution_from_its_element_eV": 3.42, "chemical_potential_of_the_replaced_atom_for_that_heat_from_its_element_eV": -0.39, "heat_of_solution_at_saturation_eV": 3.42, "change_of_volume_Å3_per_solute_atom": 4.6}, "structure": {"cell": {"a": 5.292, "c": 4.928}, "sites": [["Ta", "6k", 0.3333, 0, 0.2466], ["N", "1a", 0, 0, 0], ["N", "2d", "1/3", "2/3", 0.5]], "relaxed_in": "r²SCAN", "starting_structure": "a calculated one from the Materials Project"}, "ground_state": {"method": "r²SCAN", "program": "dft", "energy_above_hull_meV_per_atom": 0, "magnetic_order": "none"}, "notes_on_the_results": {"notes": ["Its heat of solution on Ta is 3.42 eV, counted from grey Sn (space group Fd-3m). That is for the growth of the host that favours the solute most, with a chemical potential, counted from the element at 0 K, of −0.39 eV for Ta, in equilibrium with solid TaN from the Materials Project. It would be 7.25 eV on N2 and 8.67 eV on N1, in the growth that favours each. None of the compounds of Sn that were calculated would form first in that growth, so the heat at saturation is the same. The higher that is, the less dissolves. r²SCAN puts grey tin about 0.1 eV too low beside the metal, which raises a heat that is counted from it.", "Relaxing moves the nearest atoms: 3 N by 0.20 Å outwards on average. By the cell's stress and the host's bulk modulus, each atom of Sn would swell the crystal by 4.6 Å³, or 34% of a mean atom's volume. For the fixed cell's strain, 0.01 eV has been taken off its energy there. No moment was put on the solute."]}, "run_times": {"this_property": ["Choice of a supercell: 2 s on 16 vCPUs (Intel Xeon).", "r²SCAN single point, 3 runs (9 atoms, 1,200 k-points): 18 to 19 s each on 4 vCPUs (AMD EPYC), summing to 55 s.", "r²SCAN single point, 6 runs (72 atoms): from 40 s (3×3×3 k-mesh, spin-polarised) to 3.1 min (150 k-points) on 16 vCPUs, summing to 10 min.", "r²SCAN relaxation in a fixed cell, 6 runs (72 atoms, 3×3×3 k-mesh): from 33 s (5 steps) to 96 s (6 steps) on 16 vCPUs, summing to 6.5 min.", "Together these used 4.6 vCPU-hours.", "Its runs, timed or not, include those on the perfect crystal, but not any shared ones behind its elements' energies and its competing phases."]}}